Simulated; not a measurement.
{"series": "H2O* + O* → 2 OH* on Ir(211)", "what_changes": "the layer that covers the face", "about": "These values are gathered from the members' own records, and the series may have further members that aren't given here. A pair of members is compared in the methods that have both. The methods disagree on it if two put it in opposite orders, each by more than any stated margin, and it's otherwise too close to tell if one is within that margin. Signs are counted likewise. A percentage is null where the mean size is within the margin. Agreement between methods doesn't show that they're right.", "quantities": [{"quantity": "the top above the reactants, in eV", "methods_and_checks": ["Plane-wave PAW DFT. rev-vdW-DF2 made the structures and vibrations, from starts that learned potentials proposed, and r²SCAN+rVV10, optB88-vdW and RPBE are single points on those structures. optB88-vdW is close kin to rev-vdW-DF2, so their agreement shows little. RPBE has no dispersion, so it binds large fragments too weakly, to the slab and to each other. A star marks what is adsorbed. Energies are electronic, with no zero-point energy unless they say so. PET-MAD ran with D3 dispersion. A covered cell keeps its whole layer, and no barrier to getting through that is counted. Against 15 barriers of small molecules on Ru, Rh, Ir and NiAl, derived from measurements (three are those of functionals that match molecular beams, one of them RPBE), the mean absolute error was 0.41 eV (46% of the mean size) in rev-vdW-DF2, 0.50 (55%) in r²SCAN+rVV10, 0.35 (39%) in optB88-vdW and 0.16 (18%) in RPBE. On average rev-vdW-DF2 put the 7 from the gas 0.56 eV (77%) too low, the 5 splittings on the surface 0.29 eV (31%) too low and the 3 recombinations 0.28 eV (22%) too high. In rev-vdW-DF2, 29 differences between them of over 0.2 eV (0.87 on average) were 58% off, and 86% had the right sign. So rev-vdW-DF2 missed our pass mark (0.2 eV and 25%, with differences under 50% off and 85% right in sign). RPBE met it. Trends between faces are barely tested. No measured case had a halogen, a precursor or a large ligand, or was on Mo or a silicide. That check is of clean faces. Among spectators only two values were checked, water's binding among O on Ru and CO's barrier to burning among O on Rh (with 0.44 of a layer, against the measured 0.5), and the mean absolute error was 0.18 eV (20% of the mean size) in rev-vdW-DF2, 0.33 (37%) in r²SCAN+rVV10, 0.18 (21%) in optB88-vdW and 0.27 (30%) in RPBE. These are too few for a pass."], "members": [{"member": "none", "rev-vdW-DF2": 0.33, "r²SCAN+rVV10": 0.4, "optB88-vdW": 0.33, "RPBE": 0.28}, {"member": "O*, 10 in the cell, or 9.1 a nm²", "note": "Its own record lists doubts. ", "rev-vdW-DF2": 0.27, "r²SCAN+rVV10": 0.23, "optB88-vdW": 0.33, "RPBE": 0.47}], "agreement": {"margin": 0.05, "all methods but RPBE": {"on_each_member's_sign": {"agree": 2, "disagree": 0}, "on_each_pair's_order": {"agree": 0, "disagree": 0, "too_close_to_tell": 1}}, "all methods": {"on_each_member's_sign": {"agree": 2, "disagree": 0}, "on_each_pair's_order": {"agree": 0, "disagree": 1}}, "r²SCAN+rVV10 against rev-vdW-DF2": {"on_each_member's_sign": {"agree": 2, "disagree": 0}, "on_each_pair's_order": {"agree": 1, "disagree": 0}, "mean_difference": 0.015, "mean_absolute_difference_as_percent_of_the_mean_size": 18.3, "mean_absolute_difference_in_changes_between_members_as_percent_of_their_mean_size": 183.3}, "optB88-vdW against rev-vdW-DF2": {"on_each_member's_sign": {"agree": 2, "disagree": 0}, "on_each_pair's_order": {"agree": 0, "disagree": 0, "too_close_to_tell": 1}, "mean_difference": 0.03, "mean_absolute_difference_as_percent_of_the_mean_size": 10.0, "mean_absolute_difference_in_changes_between_members_as_percent_of_their_mean_size": 100.0}, "RPBE against rev-vdW-DF2": {"on_each_member's_sign": {"agree": 2, "disagree": 0}, "on_each_pair's_order": {"agree": 0, "disagree": 1}, "mean_difference": 0.075, "mean_absolute_difference_as_percent_of_the_mean_size": 41.7, "mean_absolute_difference_in_changes_between_members_as_percent_of_their_mean_size": 416.7}}}]}